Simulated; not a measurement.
{"formula": "YbMnGe", "space_group": "P-62m", "property": "magnetic moments under pressure", "method": {"name": "r²SCAN, from cells of slightly less and more volume with the shape and atoms relaxed, at 0 K", "program": "dft", "known_error": "In our tests of r²SCAN on three strongly magnetic metals, the net moment's fall with pressure was within 12% of the measured one in two of them, but three times too small in YFe₂, and in 29 crystals whose d ln m/d ln V was 1 or more, another meta-GGA found no magnetic order in half, and typically differed by a factor of two in the rest."}, "notes": ["r²SCAN can give V, Cr or Mn moments that are too large, or that the real metal lacks, and may then make it far too soft. In one test, on ten metals in which a third or more of the atoms were of those elements and had at least 1 μB, three bulk moduli were 24 to 43% below the measured ones, and the rest within 18%.", "The values leave out spin–orbit coupling.", "The remaining notes are on the crystal's structure and ground state.", "A real form can lie above another if it is made at high pressure or temperature. DFT can also misrank two forms, as r²SCAN puts rutile above anatase, and hcp Co above bcc.", "r²SCAN binds trivalent Yb too weakly, by about 0.6 eV for each Yb atom beyond its usual error, and divalent YbCl₂ by 0.4, in our tests against measurement. It also puts Yb's filled 4f levels too high, which narrows the gap of a compound of divalent Yb or closes it.", "r²SCAN can give a metal moments that are too large, or that the real one lacks, and can choose the wrong order.", "r²SCAN's large moments on Mn made several metals' volumes over 5% too large in our tests."], "caution": "Some of these results are doubtful; see the notes after them.", "values": {"log_moment_slope_with_log_volume": 0.38, "hydrostatic_bulk_modulus_GPa": 67.8}, "structure": {"cell": {"a": 6.968, "c": 4.261}, "sites": [["Yb", "3f", 0.4233, 0, 0], ["Mn", "3g", 0.7636, 0, 0.5], ["Ge", "1a", 0, 0, 0], ["Ge", "2d", "1/3", "2/3", 0.5]], "relaxed_in": "r²SCAN", "starting_structure": "a measured one from the Crystallography Open Database"}, "ground_state": {"method": "r²SCAN", "program": "dft", "energy_above_hull_meV_per_atom": 17, "magnetic_order": "antiferromagnetic", "kind_of_order_is_decided_in_this_method": false}, "notes_on_the_results": {"notes": ["With 2% less and more volume (steps of 0.02 in ln V), and the shape and atoms relaxed, in the same magnetic order, the pressure changes by +1.41 and −1.30 GPa, which is a bulk modulus of 67.8 GPa. Each 1% of volume changes a by 0.36% and c by 0.28%.", "The integral of the spin density's size, which is 1.58 μB per atom, changes by −0.79% when squeezed and by +0.72% when stretched, so d ln m/d ln V is 0.38.", "Its elastic constants didn't settle whether the structure is mechanically stable, and these results are for it with its symmetry kept.", "The remaining notes are on the crystal's structure and ground state.", "The crystal lies 17 meV per atom above another structure of this formula, a measured one (COD 1531477) in space group Pnma.", "The magnetic order is undecided, since the lowest states are too close to rank with confidence.", "In its magnetic order, a distortion strains the crystal by up to 0.4% and shifts atoms by up to 0.02 Å, which is averaged out in the structure that is given.", "Spin–orbit coupling takes the ground state's density of states at the Fermi level from 1.06 to 2.37 per eV per atom. So large a change may come from a sharp peak, and is then unreliable."]}, "run_times": {"this_property": ["r²SCAN relaxation in a fixed cell, with its SCF unconverged, 8 runs (18 atoms, 240 k-points, spin-polarised): 6.6 to 8.9 min each on 16 vCPUs (AMD EPYC), summing to 60 min.", "r²SCAN relaxation in a fixed cell, 8 runs (18 atoms, 240 k-points, spin-polarised): from 20 min (1 step) to 42 min (4 steps) on 32 vCPUs (AMD EPYC), summing to 4.0 h.", "r²SCAN relaxation in a fixed cell (18 atoms, 240 k-points, spin-polarised, 3 steps): 17 min on 16 vCPUs (AMD EPYC).", "Together these used 150 vCPU-hours."]}}